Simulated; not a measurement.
{"formula": "Rb3Bi", "space_group": "Fm-3m", "property": "spin–orbit splittings at the band edges", "method": {"name": "r²SCAN with spin–orbit coupling", "program": "dft", "known_error": "In our tests on 11 semiconductors with no atom heavier than tellurium, r²SCAN's split-off energies were typically 5% under the measured ones (in Carrier and Wei, arXiv:cond-mat/0403409), while its gaps are usually too narrow, and its spin splittings have had only one test against measurement (Sakano et al., arXiv:1205.3005)."}, "notes": ["The bands, and so the gap, were made self-consistent with spin–orbit coupling, with no atom moved.", "The crystal has an inversion, which with time reversal keeps every level twofold, so no band's spins are split.", "The remaining notes are on the crystal's structure and ground state.", "The ground state's two gaps alone don't show whether spin–orbit coupling has inverted the bands.", "Without spin–orbit coupling, the gap in r²SCAN+rVV10 of a compound of Pb, Bi or Po can be far wider than the real one, as it is in PbTe and Bi₂Te₃.", "With spin–orbit coupling a gap in r²SCAN+rVV10 is usually too narrow, unless the bands are inverted, so it needn't be nearer the real one than the gap without."], "caution": "Some of these results are doubtful; see the notes after them.", "values": {"r²SCAN_gap_without_the_coupling_eV": 0.64, "r²SCAN_gap_with_the_coupling_eV": 0.26, "valence_top_at": "X", "conduction_bottom_at": "Γ", "valence_spin_splitting_meV": 0, "valence_spin_splitting_coefficient_α_eV_Å": 0, "conduction_spin_splitting_meV": 0, "conduction_spin_splitting_coefficient_α_eV_Å": 0}, "structure": {"cell": {"a": 8.893}, "sites": [["Rb", "4a", 0, 0, 0], ["Rb", "8c", 0.25, 0.25, 0.25], ["Bi", "4b", 0.5, 0.5, 0.5]], "relaxed_in": "r²SCAN+rVV10", "starting_structure": "a calculated one from the Materials Project"}, "ground_state": {"method": "r²SCAN+rVV10", "program": "dft", "energy_above_hull_meV_per_atom": 0, "magnetic_order": "none"}, "notes_on_the_results": {"notes": ["In so narrow a gap the coupling may have inverted the bands, which this calculation doesn't check.", "Without the coupling, the valence edge at X has three levels within 976 meV. With it, the second pair of levels there lies 598 meV lower than the first, and the third 1.78 eV lower. The closest fit to one threefold level has a split-off energy of 1.21 eV. That doesn't count as a value, since levels so far apart may be unrelated, and fit by chance.", "Without the coupling, the conduction edge isn't a threefold level that lies clear of the other bands, so it gets no split-off energy."]}, "run_times": {"this_property": ["r²SCAN single point, 2 runs (4 atoms): 5 s (4×4×4 k-mesh) and 6 s (6×6×6 k-mesh) on 4 vCPUs (AMD EPYC).", "r²SCAN single point with band energies, 2 runs (4 atoms, 5×5×5 k-mesh): 5 s (bands at 11 k-points) and 7 s (bands at 47 k-points) on 4 vCPUs (AMD EPYC).", "r²SCAN+SOC single point with band energies (4 atoms, 5×5×5 k-mesh, with a search for the band edges over many further k-points): 5 s on 16 vCPUs (AMD EPYC).", "Together these used 2.9 vCPU-minutes."]}}